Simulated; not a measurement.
{"formula": "CaFe3O(PO4)3", "space_group": "P2_1/m", "property": "surface energy and band edges", "of": {"face": "(0 0 1)", "terminations": ["O, with 3 O at 0.18 Å beneath it as cut", "O, with O at 1.20 Å and P at 1.38 Å beneath it as cut"]}, "method": {"name": "r²SCAN+U (U = 2.5 eV on Fe) on a slab, with HSE06 for the band edges that are marked so", "program": "dft", "known_error": "Magnets with a gap are untested, and on ten faces of other crystals ionisation energies were on average 0.8 eV too low in r²SCAN and 0.4 eV off in HSE06, and up to 1.7 and 1.1 too low. No slab in those tests had a U."}, "notes": ["The slab was started in the crystal's magnetic order, and no other was tried at the face.", "The band edges are the crystal's own, and leave out the face's states in the gap, which either side may hold.", "The moments are sizes, for each element's outermost atoms, however deep those lie. Each is within a sphere whose radius is about 0.4 of its atom's shortest bond, so a change in that bond at the face changes the value by that alone.", "The cut parts a slightly buckled plane of atoms, and a face that ends in the whole plane can have very different values.", "The cut breaks 6.3 Fe–O (1.91 to 1.97 Å) and 4.2 Ca–O (2.51 Å) bonds per nm², for the two new faces together.", "The slab's two sides differ, so its energy and stress are their means, and any pair of numbers is in the order of the terminations.", "With a U, the d or f electrons at a face may have several states, and no other was sought.", "The slab is bare and stoichiometric. A learned potential (PET-OMat) chose its cut and starting positions, from which r²SCAN+U relaxed it, with its middle held. A reconstruction may have been missed.", "The remaining notes are on the crystal's structure and ground state.", "In our tests on oxides, the gap in r²SCAN with a U missed measured ones by 0.5 eV on average, and was about as often too wide as too narrow.", "r²SCAN+U can choose the wrong magnetic order, or give one to a crystal that really has none."], "caution": "The crystal's structure or ground state is in some doubt; see the notes after the results.", "values": {"mean_surface_energy_J_per_m2": 0.82, "ionisation_energy_eV": [8.51, 8.37], "electron_affinity_eV": [6.17, 6.03], "ionisation_energy_hse06_eV": [9.35, 9.2], "electron_affinity_hse06_eV": [6.01, 5.86], "filled_surface_states_above_valence_top_eV": 0.72, "mean_tensile_surface_stress_averaged_over_directions_N_per_m": 2.4, "outer_atoms_move_out_from_slab_middle_A": [{"O": 0.11}, {"O": -0.03}], "moment_within_spheres_of_topmost_atoms_μB": [{"Fe": 3.87}, {"Fe": 3.84}], "their_moment_within_spheres_in_the_crystal_μB": [{"Fe": 3.93}, {"Fe": 3.9}]}, "structure": {"cell": {"a": 7.563, "b": 6.343, "c": 10.166, "beta": 99.98}, "sites": [["Ca", "2e", 0.3407, 0.25, 0.8043], ["Fe", "2a", 0, 0, 0], ["Fe", "2e", 0.3504, 0.25, 0.2016], ["Fe", "2e", 0.7862, 0.25, 0.436], ["P", "2e", 0.217, 0.25, 0.4895], ["P", "2e", 0.6824, 0.25, 0.1124], ["P", "2e", 0.7359, 0.25, 0.7613], ["O", "2e", 0.0257, 0.25, 0.4085], ["O", "2e", 0.1236, 0.25, 0.093], ["O", "2e", 0.3502, 0.25, 0.3938], ["O", "2e", 0.4928, 0.25, 0.0306], ["O", "2e", 0.6387, 0.25, 0.2562], ["O", "2e", 0.7874, 0.25, 0.6238], ["O", "2e", 0.9132, 0.25, 0.8669], ["O", "4f", 0.211, 0.549, 0.9055], ["O", "4f", 0.2479, 0.0606, 0.5865], ["O", "4f", 0.3797, 0.5616, 0.213]], "relaxed_in": "r²SCAN+U (U = 2.5 eV on Fe)", "starting_structure": "a measured one from the Crystallography Open Database", "slab": {"atoms": 120, "thickness_A": 30.0, "surface_cell": {"a": 6.34, "b": 7.56, "gamma": 90.0}}}, "ground_state": {"method": "r²SCAN+U", "program": "dft", "energy_above_hull_meV_per_atom": 0, "magnetic_order": "ferrimagnetic", "kind_of_order_is_decided_in_this_method": false}, "notes_on_the_results": {"notes": ["The remaining notes are on the crystal's structure and ground state.", "The magnetic order is undecided, since the lowest states are too close to rank with confidence."]}, "run_times": {"this_property": ["The learned potential PET-OMat, first guess at the structure, which DFT may not use (40 atoms): 11 s on 4 vCPUs (Intel Xeon).", "The learned potential PET-OMat, screening and relaxations of candidate slabs, 5 runs: from 1.9 min (at most 96 atoms, 1 face) to 11 min (at most 200 atoms, 6 faces) on 16 vCPUs, summing to 30 min.", "r²SCAN+U relaxation in a fixed cell, 3 runs (spin-polarised, cell with vacuum): from 74 s (80 atoms, 6 k-points, 8 steps) to 3.9 min (120 atoms, 9 k-points, 7 steps) on 16 vCPUs (AMD EPYC), summing to 7.0 min.", "r²SCAN+U single point, 15 runs (spin-polarised): from 18 s (40 atoms, 24 k-points) to 78 min (120 atoms, 48 k-points, cell with vacuum) on 16 vCPUs (AMD EPYC), summing to 2.1 h.", "r²SCAN+U single point with band energies, 2 runs (spin-polarised): 13 s (40 atoms, 18 k-points, bands at 1 k-point) and 5.3 min (120 atoms, 12 k-points, bands at 16 k-points, cell with vacuum) on 16 vCPUs (AMD EPYC).", "HSE06 single point with band energies (40 atoms, 18 k-points, bands at 4 k-points, spin-polarised): 1.9 min on 16 vCPUs (AMD EPYC).", "HSE06 single point (80 atoms, 4 k-points, spin-polarised, cell with vacuum): 2.7 min on 16 vCPUs (AMD EPYC).", "Together these used 46 vCPU-hours.", "These runs were for 4 cuts of its faces together."]}}